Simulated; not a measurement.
{"material": "amorphous SiO₂/largely crystalline HfO₂ with an oxide layer of 75% Mo and 25% Sc", "family": "dipole layers between amorphous silica and largely crystalline hafnia", "design": {"dopant": "Sc", "codopant": "Mo", "share": 75}, "added_cations_1e14_per_cm2": {"Mo": 5.44, "Sc": 1.81}, "method": "Learned potentials made this structure. NEP89 quenched the two films, and PET-MAD relaxed them, and then, with every mass set to 25 u, melted the middle of the stack at 5000 K, held it at 3200 K for 4.5 ps, cooled it to 1400 K in 9 ps and then to 100 K, and relaxed it. r²SCAN at 500 eV (PAW, Γ point, dipole correction) then relaxed it for up to 12 steps, towards 0.12 eV/Å. Atoms tagged 0 stayed where the potentials put them, and those tagged 2 moved as one body. The undoped stacks' and crystalline oxides' values were calculated beforehand in the DFT code, with the same PAW files. A threshold shift is the vacuum step of a blank, which is the same stack with a layer of HfO₂, less this stack's.", "check_against_measurements": "This method missed its check: for six elements, differences between mean shifts were 0.32 V off, where 0.25 was allowed and predicting no change gives 0.44. That supports a large change's direction, and not its size. The other quantities are unchecked. No measured shift was compared for Mo. Measured with Sc alone, in other stacks: −0.05 V for a whole film of its oxide, with fixed charge taken out (Adachi et al., ECS Transactions 11(4), 157, 2007).", "limits": "There is no silicon channel, gate metal or fixed charge, and the layer was put at the interface by hand. The potentials have no explicit long-range electrostatics. PET-MAD's energies favour large dipoles more than r²SCAN's do, so it probably exaggerates differences between layers. The slab's free faces can set its gap. The melt's height is fixed by an assumed volume for each oxide, which the added thickness mostly repeats.", "note": "This is one small glass. Its step scatters from glass to glass by 0.6 to 1.2 V, depending on the layer, so only the mean of many is a prediction. A state's shares are as the DFT code divides it among the atoms, and another division would give other shares.", "zero_of_the_shifts": "The blank only adds HfO₂ to HfO₂, which should shift nothing, yet its vacuum step lies 0.26 ± 0.05 V from that of the stack with no layer, for an unknown cause. So the zero of these shifts is unsure by about that much, and those from the blank were mostly more negative than the measured ones. This layer's mean shift is negative from the blank and positive from the stack with no layer, so the calculation doesn't show which way it moves a threshold.", "threshold_shift_of_all_cells_V": {"mean": -0.142, "standard_error": 0.07, "cells": 127, "mean_from_the_stack_with_no_layer": 0.121}, "r2SCAN": {"vacuum_step_hafnia_less_silica_eV": -2.152, "slab_gap_eV": 2.404, "highest_filled_state_shares": {"O": 0.95, "Si": 0.04, "Hf": 0.0, "Mo": 0.0, "Sc": 0.01}, "lowest_empty_state_shares": {"O": 0.35, "Si": 0.0, "Hf": 0.03, "Mo": 0.6, "Sc": 0.02}, "threshold_shift_V": 0.568, "largest_force_left_eV_per_angstrom": 0.073, "dopants": {"Mo": {"effective_coordination_number": 3.86, "oxygen_bond_angstrom": 1.777, "share_of_its_oxygens_on_Si": 0.05, "share_of_its_oxygens_on_Hf": 0.41}, "Sc": {"effective_coordination_number": 4.9, "oxygen_bond_angstrom": 2.068, "share_of_its_oxygens_on_Si": 0.09, "share_of_its_oxygens_on_Hf": 0.36}}, "Si_O_Si_bridges": 47, "oxygens_on_one_Si": 2, "O_O_bonds": 0}, "structure_from_the_learned_potentials": {"cell_angstrom": [10.5, 10.5, 30.0], "elements": "O O Si O O O O Si O O O Si O O O Si O Si Si O O O O O O O Si O Si Si O O O Si O O Si O Si O Si O O O O Si O O Si O Si O O O O Si O O Si O O Si Si O O Si Si O Si Si O O O Hf O Hf O Hf Hf Hf Hf Hf O O O O O Hf O O O O O O O Hf O Hf O Hf O Hf O O Hf O Hf O Hf O O O Hf O O O O Hf O O O O O Hf O Hf Hf O O O Hf O Hf O O O O Hf O Hf O O O O O O Mo O Mo O Sc O O O O O O O O Sc O Mo O O O Mo Mo Mo O O O O O", "tags": "01110110011110011111010011011001010100000110011000001100011110110000110111122212122222121112121122212221112212111122212212121121121111112222212111111111111111111111111111111", "positions_angstrom": [[8.967, 6.445, 8.113], [10.194, 10.3, 12.887], [1.395, 3.387, 11.83], [5.07, 6.767, 9.666], [9.405, 0.626, 7.999], [8.812, 6.54, 12.315], [9.193, 4.897, 10.244], [9.169, 3.607, 6.244], [5.308, 5.463, 5.286], [7.865, 0.665, 17.069], [7.628, 9.202, 12.2], [7.657, 7.611, 11.786], [3.771, 7.909, 11.614], [7.286, 8.563, 7.877], [1.901, 3.538, 7.526], [0.753, 0.308, 11.791], [8.795, 0.369, 10.565], [2.034, 4.347, 8.911], [9.766, 10.385, 9.39], [2.916, 9.404, 9.617], [4.008, 9.13, 7.366], [3.605, 4.734, 9.054], [6.119, 5.39, 7.718], [0.86, 5.498, 8.787], [4.275, 8.064, 14.495], [7.648, 1.366, 12.861], [3.455, 10.267, 8.362], [8.139, 3.973, 12.554], [3.234, 9.374, 11.208], [6.698, 5.622, 6.166], [3.082, 10.198, 5.204], [0.653, 0.228, 10.146], [2.336, 0.606, 7.538], [7.64, 0.256, 11.664], [7.866, 4.524, 5.819], [0.952, 1.877, 12.15], [9.377, 0.523, 6.372], [7.292, 7.122, 5.811], [1.704, 3.716, 5.924], [3.676, 7.601, 5.07], [1.979, 0.696, 5.943], [1.969, 9.763, 12.116], [6.199, 7.027, 12.142], [3.804, 6.419, 7.25], [4.608, 0.813, 8.884], [4.343, 3.688, 11.98], [4.512, 2.684, 10.706], [8.884, 2.026, 5.92], [8.414, 7.812, 8.788], [9.402, 3.874, 7.83], [4.685, 5.792, 8.441], [0.396, 0.261, 5.795], [1.631, 3.499, 10.221], [2.834, 3.545, 12.586], [2.661, 4.949, 5.361], [9.754, 5.168, 8.734], [0.123, 4.007, 5.562], [0.242, 4.473, 12.289], [7.15, 2.875, 13.238], [4.413, 5.262, 11.67], [7.738, 7.523, 10.188], [7.172, 8.71, 6.243], [9.227, 4.987, 11.873], [4.223, 0.124, 11.472], [8.358, 9.813, 5.874], [4.127, 9.036, 5.749], [3.829, 6.07, 5.668], [2.122, 2.226, 5.367], [4.858, 6.754, 11.284], [4.939, 1.146, 10.442], [5.762, 9.239, 5.577], [9.678, 8.799, 9.048], [4.199, 3.792, 17.496], [7.284, 3.166, 19.598], [2.01, 9.389, 19.35], [3.844, 9.39, 23.395], [0.342, 5.509, 24.875], [2.091, 1.554, 24.498], [4.064, 3.111, 19.487], [7.339, 4.146, 23.405], [5.537, 5.889, 20.86], [2.092, 6.806, 24.503], [9.082, 5.556, 22.923], [7.344, 7.954, 24.93], [9.08, 0.306, 22.912], [0.342, 7.952, 24.925], [5.513, 9.646, 19.304], [0.341, 4.143, 23.4], [7.29, 9.683, 21.23], [2.797, 6.131, 15.838], [0.386, 4.662, 17.628], [5.594, 8.276, 23.114], [8.865, 9.199, 15.132], [2.09, 5.555, 22.919], [0.279, 9.649, 21.244], [0.185, 8.53, 19.332], [7.339, 2.701, 24.927], [7.341, 9.392, 23.395], [9.088, 3.03, 23.111], [9.033, 5.866, 20.877], [9.091, 8.276, 23.111], [0.34, 9.391, 23.396], [7.336, 0.259, 24.869], [0.27, 4.44, 21.207], [7.164, 8.416, 19.514], [5.581, 7.134, 19.237], [9.087, 1.555, 24.497], [5.59, 3.029, 23.113], [3.855, 8.262, 19.338], [5.593, 5.558, 22.921], [3.83, 9.624, 21.222], [7.491, 4.419, 21.277], [0.191, 3.287, 19.439], [7.334, 7.0, 21.071], [3.843, 0.256, 24.868], [2.093, 3.026, 23.108], [0.342, 2.699, 24.92], [9.075, 0.566, 20.822], [5.589, 0.306, 22.909], [3.842, 7.951, 24.925], [9.007, 4.608, 19.212], [2.092, 8.276, 23.111], [8.843, 7.092, 19.083], [5.593, 6.805, 24.508], [1.527, 8.531, 15.004], [2.123, 0.333, 20.824], [5.589, 1.552, 24.498], [8.993, 9.676, 19.358], [3.833, 4.411, 21.246], [0.333, 0.258, 24.868], [5.562, 0.509, 20.781], [0.296, 7.35, 17.536], [2.188, 5.688, 20.712], [2.133, 3.974, 19.376], [2.667, 6.484, 18.87], [0.474, 1.642, 20.658], [7.338, 5.509, 24.885], [9.09, 6.806, 24.507], [3.838, 2.698, 24.927], [3.842, 4.143, 23.402], [2.088, 0.304, 22.915], [3.701, 1.629, 20.879], [3.841, 5.508, 24.877], [3.769, 6.978, 21.05], [5.708, 1.9, 19.276], [2.138, 0.589, 15.653], [7.448, 9.628, 16.113], [9.949, 1.374, 15.593], [2.984, 1.866, 16.484], [7.19, 8.409, 17.387], [2.52, 4.971, 17.384], [7.135, 2.924, 14.878], [2.084, 3.303, 16.078], [3.136, 1.497, 18.251], [5.661, 4.419, 19.544], [0.66, 2.006, 17.886], [3.666, 8.509, 17.265], [5.568, 5.04, 15.566], [0.008, 9.925, 17.316], [0.239, 10.005, 14.718], [5.59, 3.237, 12.919], [3.074, 7.888, 15.656], [6.468, 0.819, 10.703], [8.695, 5.91, 16.283], [6.089, 9.91, 15.165], [5.884, 3.508, 16.16], [9.786, 1.012, 17.277], [9.64, 5.994, 17.662], [0.412, 6.922, 20.568], [7.405, 1.704, 21.062], [7.036, 3.575, 17.495], [8.986, 1.962, 19.037], [4.678, 2.014, 15.745]]}, "structure_after_r2SCAN": {"cell_angstrom": [10.5, 10.5, 30.0], "elements": "O O Si O O O O Si O O O Si O O O Si O Si Si O O O O O O O Si O Si Si O O O Si O O Si O Si O Si O O O O Si O O Si O Si O O O O Si O O Si O O Si Si O O Si Si O Si Si O O O Hf O Hf O Hf Hf Hf Hf Hf O O O O O Hf O O O O O O O Hf O Hf O Hf O Hf O O Hf O Hf O Hf O O O Hf O O O O Hf O O O O O Hf O Hf Hf O O O Hf O Hf O O O O Hf O Hf O O O O O O Mo O Mo O Sc O O O O O O O O Sc O Mo O O O Mo Mo Mo O O O O O", "tags": "01110110011110011111010011011001010100000110011000001100011110110000110111122212122222121112121122212221112212111122212212121121121111112222212111111111111111111111111111111", "positions_angstrom": [[8.967, 6.445, 8.113], [10.16, 10.324, 12.848], [1.416, 3.377, 11.826], [5.078, 6.77, 9.661], [9.405, 0.626, 7.999], [8.819, 6.514, 12.312], [9.2, 4.883, 10.242], [9.169, 3.607, 6.244], [5.308, 5.463, 5.286], [7.742, 0.657, 17.043], [7.663, 9.18, 12.196], [7.67, 7.591, 11.781], [3.77, 7.895, 11.603], [7.286, 8.563, 7.877], [1.901, 3.538, 7.526], [0.76, 0.303, 11.776], [8.781, 0.389, 10.55], [2.033, 4.348, 8.909], [9.76, 10.391, 9.388], [2.906, 9.4, 9.611], [4.008, 9.13, 7.366], [3.603, 4.739, 9.058], [6.119, 5.39, 7.718], [0.86, 5.498, 8.787], [4.085, 8.176, 14.451], [7.639, 1.354, 12.86], [3.455, 10.267, 8.362], [8.159, 3.948, 12.543], [3.214, 9.355, 11.202], [6.698, 5.622, 6.166], [3.082, 10.198, 5.204], [0.647, 0.243, 10.138], [2.336, 0.606, 7.538], [7.648, 0.235, 11.666], [7.866, 4.524, 5.819], [1.003, 1.86, 12.154], [9.377, 0.523, 6.372], [7.292, 7.122, 5.811], [1.704, 3.716, 5.924], [3.676, 7.601, 5.07], [1.979, 0.696, 5.943], [1.931, 9.712, 12.102], [6.202, 7.032, 12.142], [3.804, 6.419, 7.25], [4.608, 0.813, 8.884], [4.357, 3.685, 11.967], [4.526, 2.669, 10.708], [8.884, 2.026, 5.92], [8.414, 7.812, 8.788], [9.402, 3.874, 7.83], [4.685, 5.792, 8.441], [0.396, 0.261, 5.795], [1.645, 3.493, 10.222], [2.853, 3.554, 12.585], [2.661, 4.949, 5.361], [9.754, 5.168, 8.734], [0.123, 4.007, 5.562], [0.254, 4.452, 12.288], [7.158, 2.867, 13.226], [4.439, 5.255, 11.658], [7.739, 7.501, 10.185], [7.172, 8.71, 6.243], [9.243, 4.968, 11.866], [4.171, 0.129, 11.473], [8.358, 9.813, 5.874], [4.127, 9.036, 5.749], [3.829, 6.07, 5.668], [2.122, 2.226, 5.367], [4.868, 6.752, 11.276], [4.93, 1.124, 10.447], [5.762, 9.239, 5.577], [9.671, 8.802, 9.067], [4.084, 3.787, 17.407], [7.137, 3.084, 19.56], [1.854, 9.318, 19.332], [3.686, 9.308, 23.359], [0.184, 5.427, 24.839], [1.933, 1.472, 24.462], [3.92, 3.042, 19.377], [7.181, 4.064, 23.369], [5.369, 5.808, 20.824], [1.934, 6.724, 24.467], [8.924, 5.475, 22.887], [7.186, 7.872, 24.894], [8.922, 0.224, 22.876], [0.184, 7.87, 24.89], [5.356, 9.576, 19.271], [0.183, 4.061, 23.364], [7.126, 9.6, 21.197], [2.732, 6.123, 15.788], [0.247, 4.63, 17.597], [5.437, 8.194, 23.078], [8.741, 9.229, 15.104], [1.933, 5.474, 22.884], [0.117, 9.567, 21.219], [0.036, 8.45, 19.282], [7.181, 2.619, 24.892], [7.183, 9.31, 23.359], [8.93, 2.948, 23.075], [8.87, 5.78, 20.838], [8.933, 8.194, 23.075], [0.182, 9.309, 23.36], [7.178, 0.177, 24.833], [0.122, 4.353, 21.176], [7.004, 8.334, 19.48], [5.414, 7.06, 19.208], [8.929, 1.474, 24.461], [5.432, 2.948, 23.078], [3.697, 8.193, 19.299], [5.435, 5.476, 22.885], [3.678, 9.548, 21.202], [7.344, 4.327, 21.243], [0.056, 3.224, 19.403], [7.172, 6.909, 21.04], [3.685, 0.174, 24.832], [1.935, 2.945, 23.072], [0.184, 2.618, 24.884], [8.927, 0.48, 20.777], [5.431, 0.225, 22.874], [3.684, 7.869, 24.889], [8.868, 4.531, 19.167], [1.934, 8.195, 23.075], [8.672, 6.995, 19.054], [5.435, 6.723, 24.472], [1.347, 8.499, 15.048], [1.956, 0.243, 20.808], [5.432, 1.47, 24.462], [8.84, 9.571, 19.341], [3.68, 4.325, 21.204], [0.176, 0.177, 24.832], [5.401, 0.433, 20.737], [0.112, 7.324, 17.487], [2.039, 5.608, 20.668], [1.998, 3.916, 19.313], [2.505, 6.428, 18.832], [0.333, 1.558, 20.608], [7.18, 5.428, 24.849], [8.932, 6.725, 24.471], [3.68, 2.617, 24.891], [3.684, 4.061, 23.366], [1.931, 0.222, 22.879], [3.513, 1.537, 20.744], [3.684, 5.427, 24.841], [3.602, 6.899, 21.023], [5.564, 1.826, 19.238], [2.049, 0.616, 15.471], [7.33, 9.616, 16.107], [9.829, 1.383, 15.525], [2.897, 1.898, 16.303], [7.072, 8.378, 17.37], [2.38, 4.941, 17.304], [7.117, 2.934, 14.868], [1.947, 3.326, 15.97], [3.047, 1.491, 18.046], [5.512, 4.344, 19.509], [0.538, 2.009, 17.828], [3.511, 8.502, 17.247], [5.537, 5.074, 15.525], [-0.11, 9.943, 17.316], [0.129, 10.025, 14.685], [5.606, 3.246, 12.908], [2.926, 7.895, 15.632], [6.442, 0.748, 10.724], [8.551, 5.828, 16.243], [5.965, 9.899, 15.171], [5.808, 3.524, 16.086], [9.666, 1.021, 17.21], [9.489, 5.936, 17.624], [0.255, 6.836, 20.521], [7.256, 1.613, 21.019], [6.893, 3.529, 17.48], [8.858, 1.898, 19.017], [4.581, 2.094, 15.549]]}, "run_times": ["melt and quench of 2 cells with the learned potential PET-MAD, 64 runs (173 atoms): 3,276 to 6,754 s each on 4 vCPUs (AMD EPYC).", "r²SCAN relaxation, 128 runs (173 atoms): 110 to 1,056 s each on 16 vCPUs (AMD EPYC, Intel Xeon).", "HSE06 single point, 4 runs (173 atoms): 512 to 878 s each on 16 vCPUs (AMD EPYC, Intel Xeon)."]}